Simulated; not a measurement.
{"material": "amorphous Si₉₂Al₈ oxynitride with 75% N", "family": "silicate glasses and oxynitrides", "design": {"base": "Si", "second": "Al", "second_percent": 8, "third": null, "third_percent": 0, "fourth": null, "fourth_percent": 0, "nitrogen": 75}, "nominal_atomic_percent": {"Al": 3.3, "N": 44.08, "O": 14.69, "Si": 37.93}, "method": "One cell of this glass, which learned potentials quenched from the melt and DFT then relaxed. One cell's values scatter about the glass's. Springs kept the hot anions from pairing. So fast a quench leaves more disorder than a real glass has, and the composition may really crystallise or unmix. VASP then calculated the cells in r²SCAN+rVV10 at one k-point, without spin. A cell counts as relaxed if no force is over 0.15 eV/Å. A learned potential proposes how the ions follow a strain or a field, and directions in which it slides are pinned. That can leave one cell's modulus a fifth too high. The moduli are Voigt's averages, an upper bound. Neighbours are counted within 1.32 times the cation's usual distance to its three nearest anions, and their means are over the cations. The mean bond length averages each kind of bond's median. The formation energy is from the elements' crystals and molecules, whose runs had their own cutoff and k-meshes, with no correction. The electrons' responses are plain r²SCAN's. The spectrum is of independent electrons on a finer mesh, with the empty bands raised by HSE06's shift. Tauc's line is fitted where α is 30,000 to 200,000 per cm, and no gap is given where it ends well below the cells' lowest transitions. The index is at 633 nm, from ε∞ in a finite field, with that spectrum's dispersion.", "check_against_measurements": {"summary": "Against measurements on dense films and bulk glasses of oxides and oxynitrides, this method's mean error, and its root-mean-square error in a change, were: density 1% low and 5% (45 cases); Young's modulus 18% low and 21% (29 cases); index 1% high and 3% (34 cases); dielectric constant κ 3% low and 37% (76 cases); Tauc gap 13% low and 23% (31 cases, and 1 with no value). Over amorphous materials of all sorts, they were 1% high and 2% for 50 bond lengths, and 1% high and 13% for 53 coordination numbers. No formation energy or thermal conductivity was compared.", "properties": {"density": {"bar": "met", "least_change_taken_as_resolved": "12%"}, "Young's modulus": {"bar": "missed, with an error in a change of 21% (23% among films), against a bar of 11% and 64% for predicting no change", "least_change_taken_as_resolved": "26%"}, "refractive index": {"bar": "missed, with an error in a change of 4.1% among films, against a bar of 3.5% and 19% for predicting no change", "least_change_taken_as_resolved": "7%"}, "dielectric constant κ": {"bar": "missed, with an error in a change of 37% (45% among films), against a bar of 15% and 90% for predicting no change", "least_change_taken_as_resolved": "45%"}, "Tauc gap": {"bar": "missed, with an error in a change of 23%, against a bar of 9% and 39% for predicting no change", "least_change_taken_as_resolved": "26%"}, "mean bond length": {"bar": "missed, with an error in a change of 2.7% among films, against a bar of 2% and 22% for predicting no change", "least_change_taken_as_resolved": "4%"}, "mean coordination number": {"bar": "missed, with an error in a change of 13% (15% among films), against a bar of 10% and 69% for predicting no change", "least_change_taken_as_resolved": "17%"}}}, "atoms_in_the_cell": {"Al": 4, "N": 46, "O": 15, "Si": 39}, "density_g_per_cm3": 2.996, "youngs_modulus_gpa": 219.167, "mean_coordination": 4.023, "mean_bond_length_angstrom": 1.738, "formation_energy_ev_per_atom": -1.513, "static_dielectric_constant": 7.748, "refractive_index": 1.932, "tauc_gap_ev": 5.079, "bulk_modulus_gpa": 153.97, "shear_modulus_gpa": 86.781, "electronic_dielectric_constant": 3.643, "hse06_gap_between_levels_at_gamma_ev": 4.701, "failures": [], "structure_from_the_learned_potential": {"cubic_cell_side_angstrom": 10.509, "positions_angstrom": {"Al": [[8.532, 8.637, 8.714], [5.967, 7.3, 8.595], [6.972, 3.698, 5.596], [5.644, 10.393, 9.669]], "N": [[4.106, 0.017, 0.433], [0.378, 6.58, 0.789], [7.151, 1.146, 9.802], [9.646, 1.547, 5.8], [4.527, 0.848, 3.478], [2.792, 7.09, 9.837], [10.356, 3.006, 3.386], [4.297, 8.73, 2.77], [4.55, 4.206, 3.2], [8.209, 3.646, 7.024], [2.468, 8.096, 7.198], [1.629, 10.267, 9.282], [6.879, 3.167, 1.623], [1.906, 3.708, 2.223], [9.954, 2.017, 8.671], [7.595, 5.927, 1.698], [1.115, 8.966, 0.929], [6.754, 8.76, 1.317], [6.521, 9.074, 8.537], [9.265, 8.694, 2.305], [5.271, 4.531, 5.838], [9.229, 9.368, 5.126], [3.684, 6.713, 4.751], [9.601, 5.44, 8.838], [0.449, 6.224, 6.214], [9.347, 10.115, 10.251], [8.86, 6.826, 4.473], [3.314, 6.324, 1.988], [2.355, 4.33, 5.039], [9.658, 4.09, 1.039], [8.268, 7.66, 10.218], [8.504, 10.368, 7.641], [0.437, 7.896, 8.769], [2.63, 2.229, 9.371], [8.899, 7.606, 7.245], [1.236, 7.712, 3.53], [6.618, 2.401, 4.343], [7.5, 4.008, 9.899], [0.587, 1.61, 0.638], [6.962, 10.059, 3.586], [4.287, 0.163, 8.342], [6.014, 0.529, 6.181], [5.468, 6.834, 10.338], [4.478, 6.731, 7.485], [6.781, 5.764, 7.919], [3.787, 4.603, 0.313]], "O": [[7.202, 4.711, 3.944], [0.625, 10.006, 6.835], [1.04, 4.095, 9.925], [4.416, 9.143, 5.864], [3.284, 0.864, 5.817], [1.458, 1.456, 4.515], [2.384, 0.016, 2.83], [0.542, 3.564, 6.836], [6.921, 8.519, 5.986], [4.52, 4.096, 8.33], [0.291, 5.362, 3.674], [9.592, 0.611, 3.239], [2.258, 5.325, 7.765], [6.432, 7.306, 3.606], [5.053, 2.433, 10.208]], "Si": [[8.712, 9.804, 3.557], [0.128, 6.667, 4.562], [0.551, 10.413, 0.173], [10.378, 1.608, 4.251], [7.626, 6.221, 3.401], [7.98, 4.366, 1.027], [6.047, 0.825, 4.395], [3.158, 0.557, 9.537], [10.166, 6.674, 7.74], [10.386, 5.164, 10.418], [3.356, 4.556, 1.947], [6.038, 8.731, 2.89], [1.45, 4.831, 6.439], [6.895, 9.817, 7.013], [8.431, 8.97, 0.814], [0.323, 7.935, 2.06], [8.415, 7.952, 5.7], [1.362, 9.147, 7.965], [1.239, 7.658, 10.299], [9.671, 10.457, 6.354], [9.668, 2.736, 7.065], [3.124, 7.447, 3.254], [8.699, 0.849, 9.164], [0.929, 2.48, 9.627], [3.884, 3.398, 9.641], [2.922, 0.832, 4.202], [5.295, 5.159, 7.385], [6.915, 7.139, 0.626], [3.8, 7.713, 6.147], [3.946, 6.333, 0.363], [8.029, 4.725, 8.415], [4.033, 4.91, 4.735], [0.322, 2.978, 1.719], [3.866, 10.306, 2.124], [6.628, 2.629, 10.462], [6.175, 3.5, 3.13], [2.89, 6.77, 8.194], [1.207, 4.045, 3.738], [4.411, 0.107, 6.676]]}}, "structure_relaxed_by_dft": {"cubic_cell_side_angstrom": 10.499, "positions_angstrom": {"Al": [[8.53, 8.624, 8.711], [5.95, 7.297, 8.598], [6.979, 3.686, 5.591], [5.634, 10.393, 9.633]], "N": [[4.123, 0.01, 0.396], [0.389, 6.568, 0.802], [7.137, 1.14, 9.784], [9.595, 1.544, 5.805], [4.532, 0.851, 3.451], [2.793, 7.086, 9.827], [10.406, 2.979, 3.406], [4.283, 8.729, 2.756], [4.559, 4.201, 3.201], [8.205, 3.656, 7.022], [2.464, 8.1, 7.205], [1.628, 10.265, 9.277], [6.864, 3.145, 1.621], [1.931, 3.692, 2.228], [9.94, 2.005, 8.66], [7.587, 5.908, 1.702], [1.114, 8.956, 0.93], [6.753, 8.73, 1.327], [6.491, 9.06, 8.533], [9.265, 8.685, 2.31], [5.292, 4.542, 5.829], [9.197, 9.356, 5.121], [3.684, 6.714, 4.755], [9.594, 5.435, 8.85], [0.45, 6.205, 6.213], [9.337, 10.106, 10.256], [8.851, 6.816, 4.463], [3.328, 6.311, 1.996], [2.372, 4.316, 5.044], [9.654, 4.076, 1.066], [8.259, 7.644, 10.207], [8.49, 10.337, 7.647], [0.429, 7.893, 8.77], [2.622, 2.237, 9.35], [8.885, 7.588, 7.237], [1.247, 7.705, 3.537], [6.624, 2.385, 4.348], [7.505, 3.989, 9.896], [0.593, 1.612, 0.635], [6.942, 10.033, 3.574], [4.277, 0.197, 8.3], [6.023, 0.513, 6.165], [5.462, 6.817, 10.332], [4.483, 6.746, 7.46], [6.778, 5.771, 7.939], [3.774, 4.599, 0.305]], "O": [[7.214, 4.683, 3.943], [0.609, 9.999, 6.841], [1.038, 4.085, 9.932], [4.3, 9.209, 5.807], [3.361, 1.043, 5.762], [1.387, 1.259, 4.569], [2.388, 0.103, 2.747], [0.545, 3.551, 6.832], [6.887, 8.484, 5.983], [4.514, 4.108, 8.307], [0.307, 5.35, 3.682], [9.501, 0.641, 3.231], [2.267, 5.318, 7.76], [6.4, 7.27, 3.599], [5.045, 2.44, 10.183]], "Si": [[8.685, 9.785, 3.548], [0.134, 6.664, 4.564], [0.559, 10.403, 0.183], [10.335, 1.584, 4.259], [7.616, 6.201, 3.402], [7.975, 4.343, 1.041], [6.048, 0.812, 4.381], [3.157, 0.57, 9.507], [10.154, 6.662, 7.739], [10.376, 5.153, 10.427], [3.373, 4.545, 1.944], [6.023, 8.706, 2.887], [1.454, 4.82, 6.437], [6.872, 9.79, 7.01], [8.428, 8.945, 0.816], [0.332, 7.928, 2.067], [8.394, 7.931, 5.697], [1.355, 9.145, 7.968], [1.241, 7.649, 10.292], [9.645, 10.441, 6.35], [9.653, 2.73, 7.061], [3.122, 7.447, 3.251], [8.688, 0.838, 9.157], [0.922, 2.476, 9.607], [3.875, 3.404, 9.615], [2.918, 0.87, 4.164], [5.304, 5.167, 7.374], [6.91, 7.115, 0.627], [3.782, 7.741, 6.133], [3.941, 6.325, 0.368], [8.024, 4.723, 8.418], [4.046, 4.914, 4.736], [0.35, 2.968, 1.728], [3.878, 10.308, 2.09], [6.619, 2.619, 10.45], [6.168, 3.474, 3.135], [2.894, 6.768, 8.183], [1.235, 4.042, 3.743], [4.4, 0.182, 6.636]]}}, "run_times": ["melt and quench on the learned potential PET-MAD-S 1.6 (with VASP's single points, to correct its pressure), 6 runs (102 to 104 atoms): 3,690 to 4,041 s each on 4 vCPUs (Intel Xeon).", "r²SCAN+rVV10 relaxation in VASP, 6 runs (102 to 104 atoms): 259 to 1,552 s each on 16 vCPUs (AMD EPYC, Intel Xeon).", "r²SCAN response to a field in VASP, 4 runs (102 to 104 atoms): 747 to 989 s each on 16 vCPUs (AMD EPYC, Intel Xeon).", "r²SCAN+rVV10 force constants in VASP, 4 runs (102 to 104 atoms): 469 to 627 s each on 16 vCPUs (AMD EPYC).", "r²SCAN+rVV10 elastic constants in VASP, 6 runs (102 to 104 atoms): 519 to 947 s each on 16 vCPUs (AMD EPYC, Intel Xeon).", "HSE06 levels in VASP, 4 runs (102 to 104 atoms): 75 to 125 s each on 16 vCPUs (AMD EPYC, Intel Xeon).", "r²SCAN optical spectrum in VASP, 4 runs (102 to 104 atoms): 417 to 841 s each on 16 vCPUs (AMD EPYC)."]}